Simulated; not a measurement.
{"formula": "ZrAuGe", "space_group": "Pnma", "property": "plasma frequency and Fermi velocity", "method": {"name": "r²SCAN", "program": "The DFT code and BoltzTraP2 26.3.1", "known_error": "In our tests on 28 metals, its plasma frequencies missed the measured ones by 13% in the median and were mostly too high, most of all in the magnets Fe and FeSn, at 1.7 and 2.6 times the measured."}, "notes": ["BoltzTraP2 interpolated the bands from 1078 irreducible k-points. The sums over the Fermi surface are at 300 K, without spin–orbit coupling. The plasma frequency is Drude's, unscreened. All electrons are taken to have one mean free path λ, which isn't calculated. Correlations that make electrons heavier are left out."], "values": {"plasma_frequency_eV": 2.95, "rms_fermi_velocity_1e5_m_per_s": 3.89, "resistivity_times_mean_free_path_1e-16_ohm_m2": 22.7, "lowest_plasma_frequency_eV": 2.55, "highest_plasma_frequency_eV": 3.46, "resistivity_times_mean_free_path_along_best_axis_1e-16_ohm_m2": 16.4, "resistivity_times_mean_free_path_along_worst_axis_1e-16_ohm_m2": 29.8}, "structure": {"cell": {"a": 6.724, "b": 4.133, "c": 7.862}, "sites": [["Zr", "4c", 0.0167, 0.25, 0.1873], ["Au", "4c", 0.1702, 0.25, 0.5767], ["Ge", "4c", 0.2669, 0.25, 0.8917]], "relaxed_in": "r²SCAN", "starting_structure": "a calculated one from the Alexandria database"}, "ground_state": {"method": "r²SCAN", "program": "dft", "energy_above_hull_meV_per_atom": 38, "magnetic_order": "none"}, "notes_on_the_results": {"notes": ["The plasma frequency is 3.46 eV along a, 2.78 along c and 2.55 along b, with a root mean square of 2.95. On their own k-mesh, these sums have 0.40 states per eV and atom at the Fermi level.", "The resistivity times λ is 16.4 × 10⁻¹⁶ Ω m² along a, 26.6 along c and 29.8 along b, with a harmonic mean of 22.7."]}, "run_times": {"this_property": ["r²SCAN single point with band energies, 7 runs (12 atoms, 224 k-points): from 8 s (bands at 69 k-points) to 29 s (bands at 320 k-points) on 16 vCPUs, summing to 2.1 min.", "BoltzTraP2, band interpolation and Boltzmann transport, 4 runs (12 atoms): from 3 s (4 bands, 69 irreducible k-points) to 9 s (5 bands, 1,078 irreducible k-points) on 4 vCPUs (Intel Xeon), summing to 19 s.", "Together these used 35 vCPU-minutes."]}}